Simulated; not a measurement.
{"what": "The least recoil energy that knocks Si(CH₃) off a surface, as in sputtering and in the ion step of plasma atomic layer etching", "surface": "amorphous SiO₂ with 4.1 Si–CH₃ per nm²", "kick": "It's given to the group Si(CH₃), led by its Si, along the outward normal. All its atoms get the same velocity, whereas a real collision usually hits one. Of a recoil of the Si alone, only 65% would be the motion of the group as a whole, so its threshold could be quite different.", "series": "Other records change the material, its ending, the modifier, its coverage, the kicked atoms or the angle.", "method": "Born–Oppenheimer molecular dynamics in plane-wave PAW DFT, with r²SCAN in VASP, a cutoff of 400 eV and no dipole correction. It has Γ alone, Gaussian smearing of 0.08 eV, whose free energy it follows, and the PAW files C, H, O and Si.", "search": "The kicked atoms are given one common velocity, and the rest start still, at 0 K. Velocity Verlet moves them on VASP's forces, with no thermostat and a time step that keeps each move under about 0.1 Å. As bonds stretch, the electrons are solved again from spin-polarised starts, and a lower state is taken. A trial near the threshold then goes back to about where that state became the lower. The energy that it still gains is added to the outward motion of the kicked atoms and their ligands. A trial ends once the leading atom has turned back, or has come clear, with whatever it carries, by 2.5 Å more than the covalent radii's sum and at least 4 Å, or by 0.8 Å less once it's over the whole slab and pulled by under 0.2 eV/Å. One that does neither in 1.6 ps or 700 steps, or that nears the slab's next image, counts as not leaving. One that is clear counts as leaving if it has energy to spare. That is its kinetic energy along the normal, less the binding that remains and the numerical drift of the total energy, of which a hot molecule, or one with atoms that weren't kicked, is charged only its rise's share. The binding comes from the slab and the fragment calculated apart, each neutral and as it stands. Kicks are tried until one that takes it off and one that doesn't lie within 6%. That assumes that a stronger kick never does less, which can fail where the atom runs into others or can take them with it. Where that seemed likely, a weaker kick was tried too.", "limits": "This is one site and one direction, and counts only the first flight. What leaves is taken to be neutral, and the electrons stay in their lowest state that was found. Their total spin is free to change, which a real flight may be too quick for, and would then cost more. There are no vibrations, which would spread the threshold, and no spin–orbit coupling, which would lower it for a heavy open-shell atom. It isn't the ion energy at which sputtering begins, since an ion passes on only part of its energy, and that has to be turned outwards.", "check_against_measurements": "Three thresholds in r²SCAN were checked against electron-beam damage. A threshold's largest part is the energy to free an atom, which was checked by 24 elements' cohesive energies, without zero-point or spin–orbit terms. In r²SCAN those are a mean of 0.36 eV (6%) off, and the differences between elements 0.51 eV (25%), of which 94% have the right sign. The three thresholds meet the marks that were set beforehand, and those differences miss theirs, of 20%. Neither check has a surface of this sort, so it's unchecked.", "slab": "C₆H₂₄O₅₄Si₂₉, over 145 Å². The slab was cut from a glass that the learned potential PET-MAD-S 1.6 quenched from the melt, and that r²SCAN+rVV10 relaxed to zero stress. Its lower part is held, and the cut bonds there are capped with H or OH. That potential chose which silanols to condense, and annealed the top, and r²SCAN+rVV10 then chose among several forms. CH₃ took the place of every silanol's OH, and one Si bears two. This is one patch of 1.5 nm² of one glass, whose sites differ from each other and from other patches'. It has strained small rings, and hollows about 5 Å deep. Its CH₃ are crowded, so taking one off can also release strain. Its lattice is r²SCAN+rVV10's, from our DFT code. Its free atoms were relaxed in r²SCAN in VASP, to a largest force of 0.04 eV/Å.", "threshold_in_r²SCAN": {"eV": 29.8, "between_eV": [28.9, 30.63], "found": "as the middle of those two kicks, to within 2.9%", "the_Si_leaves_just_above_it_as": "SiO"}, "doubts": ["Some of these results are doubtful; see the notes after them."], "the_kicked_atoms": {"about": "In r²SCAN, before the kick. Bonds are judged by distance, up to 1.25 times the covalent radii's sum, but none is counted between a compound's cations, and only one for an H on a non-metal. Bader's charges scatter by about 0.1 e between like atoms.", "kicked_mass_Da": 43.1, "depth_of_the_Si_under_the_highest_atom_Å": 2.25, "bonds_to_the_rest_Å": {"Si–O": [1.62, 1.65, 1.67]}, "bonds_within_the_group_Å": {"Si–C": [1.85], "C–H": [1.09, 1.09, 1.09]}, "Bader_charges_e": {"the_kicked_Si": 3.09, "the_whole_group": 2.43, "mean_of_the_atoms_that_hold_it": {"O": -1.62}}, "the_slab's_gap_on_these_k_points_eV": 6.2}, "frozen_removal_energy": {"about": "The energy to take the kicked atoms far away with every atom frozen, theirs and the slab's, as single points on the r²SCAN structure. The slab and the free atoms are each neutral, and each the lowest that a few starting spins led to. The other methods start from r²SCAN's electronic states, and only rVV10 has long-range dispersion. Nothing relaxes, so it's more than a desorption energy.", "eV": {"r²SCAN": 15.37, "r²SCAN+rVV10": 15.59, "PBEsol": 15.58, "RPBE": 13.93, "HSE06": 15.26}, "the_methods": "agree that it costs energy", "spread_eV": 1.66, "spread_%_of_r²SCAN's": 10.8, "moments_in_r²SCAN_μB": {"free Si(CH₃)": 1, "the slab that is left": 3.0}}, "trials_in_r²SCAN": [{"kick_eV": 21.82, "outcome": "the Si turned back", "kicked_atoms_that_tore_off_the_Si": ["CH₃"], "others_that_flew_clear_and_were_taken_out": ["CH₃, with 1.51 eV along the normal"], "after_fs": 170, "steps_calculated": 131, "highest_rise_of_the_group's_centre_Å": 3.44, "gained_by_changes_of_spin_state_eV": 0.01, "drift_of_the_total_energy_%_of_the_kick": 2.1}, {"kick_eV": 27.27, "outcome": "the Si turned back", "kicked_atoms_that_tore_off_the_Si": ["CH₃"], "others_that_flew_clear_and_were_taken_out": ["CH₃, with 5.23 eV along the normal"], "after_fs": 168, "steps_calculated": 136, "highest_rise_of_the_group's_centre_Å": 3.42, "gained_by_changes_of_spin_state_eV": 0.04, "drift_of_the_total_energy_%_of_the_kick": 1.0}, {"kick_eV": 28.9, "outcome": "the Si turned back", "kicked_atoms_that_tore_off_the_Si": ["CH₃"], "others_that_flew_clear_and_were_taken_out": ["CH₃, with 5.9 eV along the normal"], "after_fs": 189, "steps_calculated": 154, "highest_rise_of_the_group's_centre_Å": 3.56, "gained_by_changes_of_spin_state_eV": 0.02, "drift_of_the_total_energy_%_of_the_kick": 1.2}, {"kick_eV": 30.63, "outcome": "SiO leaves", "kicked_atoms_that_tore_off_the_Si": ["CH₃"], "others_that_flew_clear_and_were_taken_out": ["CH₃, with 6.43 eV along the normal"], "after_fs": 92, "steps_calculated": 91, "highest_rise_of_the_group's_centre_Å": 3.75, "kinetic_energy_along_the_normal_eV": 0.47, "binding_that_remains_eV": 0.15, "spare_eV": 0.24, "gained_by_changes_of_spin_state_eV": 0.03, "drift_of_the_total_energy_%_of_the_kick": 0.6}, {"kick_eV": 32.31, "outcome": "SiO leaves", "kicked_atoms_that_tore_off_the_Si": ["CH₃"], "others_that_flew_clear_and_were_taken_out": ["CH₃, with 6.86 eV along the normal"], "after_fs": 87, "steps_calculated": 90, "highest_rise_of_the_group's_centre_Å": 3.96, "kinetic_energy_along_the_normal_eV": 0.95, "binding_that_remains_eV": 0.17, "spare_eV": 0.68, "gained_by_changes_of_spin_state_eV": 0.02, "drift_of_the_total_energy_%_of_the_kick": 0.7}, {"kick_eV": 34.09, "outcome": "Si leaves", "kicked_atoms_that_tore_off_the_Si": ["CH₃"], "others_that_flew_clear_and_were_taken_out": ["CH₃, with 5.9 eV along the normal"], "after_fs": 94, "steps_calculated": 101, "highest_rise_of_the_group's_centre_Å": 5.35, "kinetic_energy_along_the_normal_eV": 1.21, "binding_that_remains_eV": 0.24, "spare_eV": 0.95, "gained_by_changes_of_spin_state_eV": 0.02, "drift_of_the_total_energy_%_of_the_kick": 0.1}], "the_slowest_flight_that_left": {"about": "In r²SCAN, after the kick of 30.63 eV. The rise, the kinetic energy and the pull are along the normal, for the centre of mass of the kicked atoms with any ligands that hung on them, less any that have broken away. Their moment is that within the PAW spheres, which hold only part of it.", "columns": ["fs", "rise_Å", "kinetic_energy_eV", "the_cell's_potential_energy_eV", "pull_back_eV_per_Å", "moment_μB"], "rows": [[4.61, 0.53, 28.52, 2.08, 6.2, 0.0], [9.22, 1.04, 24.79, 5.33, 8.51, 0.0], [13.86, 1.5, 20.56, 8.35, 9.13, 0.0], [19.49, 2.02, 16.38, 11.0, 8.11, 0.26], [25.76, 2.52, 12.42, 13.17, 7.64, 0.39], [33.51, 3.04, 8.45, 15.15, 7.5, 0.44], [42.14, 3.51, 4.97, 16.09, 7.2, 0.45]], "hardest_pull_eV_per_Å": 9.25, "at_a_rise_of_Å": 1.35, "as_SiO_comes_clear": {"angle_from_the_normal_deg": 50, "kinetic_energy_of_its_sideways_motion_eV": 0.69, "kinetic_energy_of_its_rotation_and_vibration_eV": 1.1, "kinetic_energy_of_the_slab_eV": 2.93, "largest_move_of_an_atom_of_the_slab_Å": 2.01}}, "tests_of_the_method": {"The frozen removal energy in r²SCAN on a shifted 2×2 mesh": {"eV": 15.37, "difference_eV": 0.0, "difference_%": 0.0}, "The frozen removal energy in r²SCAN with harder or semicore PAW files at 600 eV": {"eV": 15.32, "difference_eV": -0.05, "difference_%": -0.3}}, "structure": {"about": "In Å, with atoms counted from 0.", "cell": [[12.048, 0.0, 0.0], [-0.184, 12.041, 0.0], [0.0, 0.0, 25.3]], "symbols": ["O", "Si", "Si", "Si", "O", "Si", "O", "O", "O", "O", "O", "O", "O", "O", "O", "O", "Si", "Si", "Si", "Si", "Si", "Si", "O", "Si", "O", "O", "O", "O", "O", "O", "O", "O", "O", "Si", "O", "O", "Si", "O", "O", "O", "Si", "O", "Si", "O", "Si", "Si", "Si", "Si", "O", "O", "O", "Si", "O", "O", "O", "O", "Si", "O", "O", "O", "O", "Si", "O", "O", "O", "O", "Si", "O", "Si", "O", "Si", "Si", "O", "Si", "Si", "O", "O", "O", "Si", "O", "H", "H", "O", "O", "H", "H", "H", "H", "O", "C", "H", "H", "H", "C", "H", "H", "H", "C", "H", "H", "H", "C", "H", "H", "H", "C", "H", "H", "H", "C", "H", "H", "H"], "positions": [[8.161, 3.645, 3.092], [6.606, 3.958, 3.436], [6.571, 8.685, 3.449], [0.771, 0.764, 3.654], [7.192, 10.182, 3.744], [9.444, 3.98, 4.027], [5.076, 8.57, 4.086], [7.549, 7.546, 4.092], [5.941, 2.668, 4.148], [2.237, 0.405, 4.21], [6.488, 5.182, 4.481], [9.145, 0.083, 4.704], [11.695, 0.874, 4.784], [9.067, 5.368, 4.81], [3.884, 10.753, 4.875], [9.703, 2.679, 4.951], [7.654, 6.183, 4.968], [7.948, 10.878, 5.0], [10.2, 1.178, 5.301], [4.285, 9.267, 5.312], [2.985, 4.307, 5.334], [3.326, 0.06, 5.346], [8.806, 9.659, 5.647], [5.352, 2.524, 5.668], [4.459, 1.175, 5.653], [2.943, 5.9, 5.483], [2.968, 8.441, 5.835], [4.364, 3.757, 5.976], [1.782, 3.62, 6.184], [6.863, 11.426, 6.101], [7.343, 6.438, 6.534], [5.329, 9.28, 6.562], [2.308, 11.819, 6.685], [2.827, 7.035, 6.598], [6.5, 2.623, 6.825], [10.34, 1.099, 6.904], [9.226, 9.482, 7.204], [4.132, 7.031, 7.58], [10.7, 10.05, 7.459], [11.707, 3.284, 7.605], [1.28, 3.341, 7.701], [9.045, 7.969, 7.709], [7.1, 11.454, 7.717], [9.01, 3.144, 7.839], [4.982, 8.391, 7.918], [7.712, 7.077, 7.971], [10.439, 2.342, 7.945], [7.56, 2.412, 8.038], [1.404, 6.83, 7.358], [7.91, 0.844, 8.063], [8.199, 10.351, 8.087], [2.033, 0.313, 8.139], [1.964, 1.948, 8.228], [0.354, 11.837, 8.39], [6.421, 7.94, 8.509], [1.658, 4.604, 8.688], [11.447, 10.609, 8.778], [5.896, 11.218, 8.771], [3.989, 9.243, 8.867], [8.076, 6.006, 9.103], [2.819, 11.657, 9.24], [1.167, 6.163, 8.828], [7.042, 2.725, 9.553], [0.293, 9.349, 9.25], [10.741, 1.779, 9.417], [10.403, 11.214, 9.882], [3.396, 10.305, 9.945], [11.726, 6.203, 9.486], [6.007, 11.186, 10.435], [9.741, 6.952, 11.052], [10.32, 0.673, 10.526], [8.569, 5.85, 10.662], [2.268, 9.594, 10.873], [7.342, 1.822, 10.919], [1.16, 8.551, 10.361], [4.574, 10.653, 10.967], [6.221, 0.666, 10.965], [8.762, 1.001, 10.868], [11.334, 6.639, 11.052], [0.085, 8.024, 11.444], [5.891, 4.253, 2.189], [6.495, 8.504, 2.0], [0.771, 2.226, 2.933], [0.269, 11.59, 2.618], [10.634, 4.226, 3.212], [2.94, 4.14, 3.884], [1.397, 2.37, 2.221], [11.44, 11.547, 2.236], [1.954, 7.212, 9.815], [11.967, 5.389, 12.263], [-0.045, 4.374, 11.869], [0.936, 5.682, 12.538], [11.373, 5.381, 13.182], [7.112, 2.759, 12.484], [7.806, 3.57, 12.677], [6.095, 3.159, 12.521], [7.2, 2.033, 13.3], [9.47, 4.246, 10.784], [10.389, 4.324, 10.201], [9.733, 3.959, 11.801], [8.912, 3.454, 10.316], [7.325, 10.084, 11.072], [7.118, 9.069, 10.727], [8.328, 10.341, 10.739], [7.3, 10.083, 12.166], [11.342, 0.832, 12.043], [11.212, 1.809, 12.516], [11.072, 0.064, 12.773], [0.356, 0.707, 11.811], [7.102, 6.118, 11.751], [6.293, 5.435, 11.479], [7.333, 5.976, 12.81], [6.725, 7.136, 11.629]], "held_atoms": [0, 1, 2, 3, 4, 5, 6, 7, 8, 9, 10, 11, 12, 13, 14, 15, 16, 17, 18, 19, 21, 22, 26, 29, 31, 32, 80, 81, 82, 83, 84, 85, 86, 87], "kicked_atoms": [78, 89, 90, 91, 92], "direction_of_the_kick": [0, 0, 1], "moves_of_over_0.2_Å_by_the_end_of_the_trial_at_30.63_eV": {"O 30": [0.23, -0.12, 0.17], "O 38": [0.09, -0.3, 0.31], "Si 45": [0.27, -0.03, 0.27], "O 48": [0.15, 0.17, 0.42], "Si 51": [-0.06, -0.21, 0.05], "O 52": [-0.12, -0.19, 0.01], "O 53": [0.14, -0.6, 0.28], "Si 56": [-0.16, -0.24, 0.39], "O 58": [-0.1, -0.17, 0.08], "O 59": [0.62, 0.62, 0.62], "O 60": [-0.09, -0.18, 0.1], "Si 61": [-0.28, -0.2, 0.13], "O 63": [-0.66, -0.25, 1.11], "O 67": [-0.31, -0.17, -0.41], "O 69": [-0.48, -0.71, 1.81], "Si 71": [0.55, 0.04, 0.73], "O 72": [-0.13, -0.13, 0.14], "Si 78": [0.07, 1.87, 3.38], "O 79": [0.48, -0.29, 3.13], "O 88": [-0.52, -0.33, 0.67], "C 89": [-0.2, 0.44, 5.05], "H 90": [-0.24, 0.39, 5.22], "H 91": [-0.27, 0.66, 4.84], "H 92": [-0.54, 0.99, 4.14], "C 97": [0.56, 0.1, 0.18], "H 98": [0.65, 0.26, 0.43], "H 99": [0.3, -0.32, -0.01], "H 100": [0.6, 0.46, -0.21], "C 109": [0.18, 0.12, 0.27], "H 110": [0.47, 0.12, -0.14], "H 111": [-0.34, 0.12, 0.25], "H 112": [0.45, 0.13, 0.06]}}, "notes_on_the_results": {"doubts": ["A kick of 21.82 eV already tears CH₃ off the Si, which stays. So the kick that the Si needs doesn't show how strongly it's held."]}, "run_times": ["r²SCAN relaxation in VASP (113 atoms): 681 s on 32 vCPUs (AMD EPYC).", "single point in VASP (r²SCAN), 9 runs (107 to 113 atoms): 67 to 1,146 s each on 32 vCPUs (AMD EPYC, Intel Xeon).", "single points of a free atom or molecule in VASP, in several spin states (r²SCAN), 5 runs (1 to 5 atoms): 33 to 193 s each on 16 vCPUs (AMD EPYC, Intel Xeon).", "a leg of a r²SCAN trajectory in VASP, 19 runs (113 atoms): 424 to 4,902 s each on 32 vCPUs (AMD EPYC, Intel Xeon).", "single points in VASP (r²SCAN, r²SCAN+rVV10, PBEsol, RPBE), 2 runs (108 to 113 atoms): 152 to 299 s each on 32 vCPUs (Intel Xeon).", "single points of a free atom or molecule in VASP, in several spin states (r²SCAN, r²SCAN+rVV10, PBEsol, RPBE) (5 atoms): 92 s on 16 vCPUs (Intel Xeon).", "r²SCAN single point in VASP, with Bader's charges by critic2 (113 atoms): 157 s on 32 vCPUs (AMD EPYC).", "single points in VASP (r²SCAN, HSE06), 2 runs (108 to 113 atoms): 304 to 705 s each on 32 vCPUs (AMD EPYC, Intel Xeon).", "single points of a free atom or molecule in VASP, in several spin states (r²SCAN, HSE06) (5 atoms): 77 s on 16 vCPUs (AMD EPYC)."]}